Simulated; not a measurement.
{"formula": "KTlSn2F6", "space_group": "C2/c", "property": "electric field gradients and quadrupole couplings", "method": {"name": "r²SCAN", "program": "dft", "known_error": "In our tests on 74 crystals, 83 quadrupole couplings of various elements lay typically 10% from the measured ones, and within 25% four times in five, though small ones can be far off."}, "notes": ["The gradients are for atoms at rest. Vzz is the tensor's principal value of largest size. A coupling is the size of eQVzz/h, for the isotope's tabulated quadrupole moment Q (Stone, IAEA, INDC(NDS)-0833, 2021). A site's number counts its element's sites in the structure's order.", "Spin–orbit coupling is left out, which can move the gradients at and beside Tl and Sn. In our tests it moved some heavy elements' by next to nothing, and Bi's in Bi₂Se₃ by over half.", "We haven't compared a gradient at Tl with measurement, so the known error doesn't cover it.", "The remaining notes are on the crystal's structure and ground state.", "Without spin–orbit coupling, the gap in r²SCAN of a halide of Tl or Pb is typically about 10% too narrow.", "With spin–orbit coupling a gap in r²SCAN is usually too narrow, so it needn't be nearer the real one than the gap without."], "structure": {"cell": {"a": 10.002, "b": 12.7, "c": 6.37, "beta": 91.12}, "sites": [["K", "4e", 0, 0.1135, 0.25], ["Tl", "4e", 0, 0.6742, 0.25], ["Sn", "8f", 0.2026, 0.4031, 0.299], ["F", "8f", 0.136, 0.284, 0.1105], ["F", "8f", 0.1428, 0.1852, 0.5855], ["F", "8f", 0.1663, 0.0415, 0.918]], "relaxed_in": "r²SCAN", "starting_structure": "a calculated one from the Alexandria database"}, "values": {"sites": {"K": {"Vzz_1e21_V_per_m2": 0.85, "asymmetry": 0.21, "Vzz_axis": "at 82° to its shortest bond (to F)", "isotope": "39K", "quadrupole_coupling_size_MHz": 1.24, "highest_NQR_line_MHz": 0.626}, "Tl": {"Vzz_1e21_V_per_m2": 5.04, "asymmetry": 0.32}, "Sn": {"Vzz_1e21_V_per_m2": -23.9, "asymmetry": 0.23}, "F1": {"Vzz_1e21_V_per_m2": 7.86, "asymmetry": 0.43}, "F2": {"Vzz_1e21_V_per_m2": 8.94, "asymmetry": 0.23}, "F3": {"Vzz_1e21_V_per_m2": 8.25, "asymmetry": 0.06}}}, "ground_state": {"method": "r²SCAN", "program": "dft", "energy_above_hull_meV_per_atom": 42, "magnetic_order": "none"}, "run_times": {"this_property": ["r²SCAN single point with electric field gradients (20 atoms, 90 k-points): 12 s on 16 vCPUs (Intel Xeon)."]}}